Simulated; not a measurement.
{"formula": "Sr3Ru2O7", "space_group": "Ccce", "property": "pair of antisites", "of": {"defect": "Ru and Sr on each other's sites", "charge": 0}, "method": {"name": "r²SCAN supercell, relaxed in a fixed cell", "program": "dft", "known_error": "It wasn't checked against measurement; in seven tests a larger cell changed it by up to 0.34 eV, and may change it by more where the two atoms aren't neighbours or leave their sites."}, "notes": ["Two nearby atoms of unlike elements, from among Ru and Sr, were exchanged in a ferromagnetic supercell of 96 atoms that repeats every 11.1 Å, and all atoms were relaxed in the fixed cell.", "An element's sites are numbered in the order in which the structure lists them.", "The remaining notes are on the crystal's structure and ground state.", "Without a U, r²SCAN can turn an insulating oxide or halide with moments into a metal.", "r²SCAN can give a metal moments that are too large, or that the real one lacks, and can choose the wrong order."], "caution": "The crystal's structure or ground state is in some doubt; see the notes after the results.", "values": {"energy_to_exchange_two_nearby_atoms_eV": 4.82}, "structure": {"origin_choice": 2, "cell": {"a": 5.531, "b": 20.583, "c": 5.532}, "sites": [["Sr", "4a", 0, 0.25, 0.25], ["Sr", "8f", 0, 0.0644, 0.25], ["Ru", "8f", 0, 0.6531, 0.25], ["O", "4b", 0, 0.25, 0.75], ["O", "8f", 0, 0.5555, 0.25], ["O", "16i", 0.2144, 0.154, 0.0358]], "relaxed_in": "r²SCAN", "starting_structure": "a calculated one from the Materials Project"}, "ground_state": {"method": "r²SCAN", "program": "dft", "energy_above_hull_meV_per_atom": 0, "magnetic_order": "ferromagnetic", "kind_of_order_is_decided_in_this_method": false}, "notes_on_the_results": {"notes": ["The cheapest pair is Ru–Sr2 (3.31 Å), whose exchange takes 4.82 eV.", "The mean distance to the atoms that were nearest to each site goes from 1.98 to 2.30 Å with Sr on Ru's site (6 O, which end at 2.25 to 2.41 Å) and from 2.48 to 2.35 Å with Ru on Sr2's site (3 O, which end at 1.96 to 3.12 Å). The distances that shorten by 0.4 Å or more, to under 3.6 Å, are 1 O–Ru from 2.77 to 1.92 Å, 2 O–Ru from 2.48 to 1.96 Å, 1 Ru–Sr from 3.83 to 3.40 Å, 1 O–Ru from 2.77 to 2.14 Å, 1 O–Sr from 4.63 to 3.60 Å, 1 O–Ru from 4.13 to 3.36 Å and 7 more, which may include new bonds. Besides, 3 O move by 0.7 to 1.0 Å.", "The exchanged atoms' moments: Ru −1.5 μB, against +1.1 on its own site. Each is counted in a sphere whose size follows the atom's shortest bond, so part of a change can come from that. It changes the crystal's net moment by −4.00 μB.", "A learned potential (PET-OMat) gave DFT its first guesses. It also pushed the atoms around this pair to look for other minima, and the lowest that it reached in that way was a second starting structure for DFT. Also relaxed: Ru–Sr1 (3.41 Å) from its first guess, 1.08 eV higher; Ru–Sr1 (3.41 Å) from a pushed guess, 1.29 eV higher. The calculation didn't finish for a second starting structure for Ru–Sr2 (3.31 Å), which might be lower.", "The remaining notes are on the crystal's structure and ground state.", "The magnetic order is undecided, since the lowest states are too close to rank with confidence.", "The ground state leaves out spin–orbit coupling, which is strong on Ru, and can change or remove the moments, and with them the order and any gap."]}, "run_times": {"this_property": ["The learned potential PET-OMat, relaxations of a supercell with an antisite pair (96 atoms, 2 defect positions): 2.5 min on 16 vCPUs (AMD EPYC).", "r²SCAN relaxation in a fixed cell, 6 runs (96 atoms, 16 k-points, spin-polarised): from 3.9 min (6 steps) to 6.9 min (11 steps) on 16 vCPUs (AMD EPYC), summing to 33 min.", "r²SCAN single point, 6 runs (spin-polarised): from 16 s (24 atoms, 64 k-points) to 2.9 min (96 atoms, 16 k-points) on 16 vCPUs (AMD EPYC), summing to 12 min.", "r²SCAN single point (96 atoms, 135 k-points, spin-polarised): 9.8 min on 32 vCPUs (AMD EPYC).", "r²SCAN relaxation in a fixed cell, with its SCF unconverged (96 atoms, 16 k-points, spin-polarised, 7 steps): 78 min on 16 vCPUs (AMD EPYC).", "r²SCAN relaxation in a fixed cell, unfinished (96 atoms, 16 k-points, spin-polarised): 5.0 h on 32 vCPUs (AMD EPYC).", "Together these used 199 vCPU-hours.", "Its runs, timed or not, include those on the perfect crystal."]}}